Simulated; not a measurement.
{"formula": "Co2ZnSi", "space_group": "Fm-3m", "property": "orbital make-up of the electronic states", "method": {"name": "r²SCAN, with Löwdin's projections of the states", "program": "our DFT code", "known_error": "In our tests on 61 crystals, our DFT code and VASP agreed within 0.05 eV on a centre and 1 point on a share nine times in ten, but another choice of orbitals often changes a share by 10 to 60% of itself, and typically moves a centre by 0.1 eV, or by 0.3 for an early metal's d and 0.7 for a metal's p."}, "notes": ["Our DFT code projects the states on free atoms' orbitals, made orthogonal by Löwdin's method, and our own script averages over energy, so counts and shares are approximate.", "A shell's centre is the mean energy of the middle 80% of its filled states, over all its element's atoms, and its marks are the means around their 10% and 90% points. Its count includes its share of the bonds, so a formally empty shell has one too.", "In our tests against measurement (in arXiv:1505.05245 and arXiv:2007.11150), r²SCAN put the d states of Zn and Cd 1.6 to 3.2 eV too high.", "Energies are from the Fermi level, and states are counted down to −12 eV, or −17 for Zn 3d and Si 3p. A shell may have gaps between its marks, so its centre is a mean and needn't be a level. Weight in a distant band can pull a mark far out, and the centre too.", "Densities of states are of both spins, and are converged to about 5%, except beside narrow peaks and in dips. Those at the Fermi level are averaged over about 0.1 eV, so beside a steep edge they take in its tail.", "The rest of the states lies in shells that aren't named, such as most elements' outer s, or in no orbital, as between the atoms. Most metals' empty p shells aren't projected on, so their neighbours' counts and shares take in part of that weight.", "The remaining notes are on the crystal's structure and ground state.", "r²SCAN puts the magnetic metals Cr, Fe and Co too low in energy beside many of their compounds, so one that has been made can seem unstable, most of all where that element is among its competing phases.", "r²SCAN can give a metal moments that are too large, or that the real one lacks, and can choose the wrong order."], "caution": "The crystal's structure or ground state is in some doubt; see the notes after the results.", "structure": {"cell": {"a": 5.573}, "sites": [["Co", "8c", 0.25, 0.25, 0.25], ["Zn", "4a", 0, 0, 0], ["Si", "4b", 0.5, 0.5, 0.5]], "relaxed_in": "r²SCAN", "starting_structure": "a calculated one from the Alexandria database"}, "values": {"filled_shells": {"Co 3d": {"electrons_per_atom": 8.1, "centre_eV": -2.0, "lower_mark_eV": -4.4, "upper_mark_eV": -0.8}, "Zn 3d": {"electrons_per_atom": 9.9, "centre_eV": -7.79, "lower_mark_eV": -8.2, "upper_mark_eV": -6.6}, "Si 3p": {"electrons_per_atom": 3.3, "centre_eV": -5.02, "lower_mark_eV": -8.2, "upper_mark_eV": -2.2}}, "states_at_the_fermi_level_per_eV_per_atom": 0.3, "mean_states_per_eV_per_atom_in_ranges_from_the_fermi_level": {"−1.5 to 0 eV": 1.16, "−0.3 to 0 eV": 0.36, "0 to 0.3 eV": 0.26, "0 to 1.5 eV": 0.45}, "shares_at_the_fermi_level_percent": {"Co 3d": 72, "Si 3p": 13, "Zn 3d": 1, "the rest": 14}, "states_at_the_fermi_level_per_eV_per_atom_of_its_element": {"Co 3d": 0.43, "Zn 3d": 0.014, "Si 3p": 0.16}}, "ground_state": {"method": "r²SCAN", "program": "our DFT code", "energy_above_hull_meV_per_atom": 31, "magnetic_order": "antiferromagnetic"}, "notes_on_the_results": {"notes": ["Within 1.5 eV of the Fermi level the density of states, per eV and atom and averaged over about 0.1 eV, is highest (2.31) at −1.40 eV. It stays above half of that from −2.18 to −0.73 eV, which reaches beyond those 1.5 eV. Within 1.5 eV of the Fermi level it is lowest (0.25) at +0.20 eV.", "The remaining notes are on the crystal's structure and ground state.", "The crystal lies 31 meV per atom above another structure of this formula, one from Alexandria in space group P4/mmm.", "In its magnetic order, a distortion strains the crystal by up to 1.6%, which is averaged out in the structure that is given."]}, "run_times": {"this_property": ["Our DFT code, r²SCAN single point with density of states (8 atoms, 567 k-points, 3,468-point k-mesh for the density of states, spin-polarised): 28 s on 16 vCPUs (AMD EPYC)."]}}